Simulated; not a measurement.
{"formula": "Ti3Sn", "space_group": "Cmcm", "property": "Raman spectrum", "method": {"name": "harmonic modes at Γ, from force constants by displacements in r²SCAN", "program": "The DFT code, with our own scripts for the modes and their symmetries", "known_error": "In our tests on 8 metals, half of 23 measured Raman lines were met within 2.1%, but three were 13 to 15% off."}, "notes": ["The lines' areas aren't calculated.", "The magnetic order has less symmetry than the atoms, and the modes are averaged over its domains, so any splitting that it causes is left out.", "Scattering by magnons is left out.", "The k-points can move a metal's low modes far: in our tests a denser mesh raised one by half in one metal, and made a large imaginary one real in another.", "The values leave out spin–orbit coupling.", "The remaining notes are on the crystal's structure and ground state.", "r²SCAN can give a metal moments that are too large, or that the real one lacks, and can choose the wrong order."], "caution": "Some of these results are doubtful; see the notes after them.", "values": {"lines_allowed_by_symmetry": 12, "strongest_line_cm-1": null, "strongest_line_percent_of_area": null, "strongest_line_efficiency_1e-9_per_cm_per_sr": null, "total_efficiency_1e-9_per_cm_per_sr": null, "lines": [{"frequency_cm-1": 96, "symmetry": "B1g", "kinetic_energy_and_motion": "Sn 57%, Ti 43%"}, {"frequency_cm-1": 117, "symmetry": "B3g", "kinetic_energy_and_motion": "Sn 78%, Ti 22%"}, {"frequency_cm-1": 117, "symmetry": "Ag", "kinetic_energy_and_motion": "Sn 77%, Ti 23%"}, {"frequency_cm-1": 120, "symmetry": "B1g", "kinetic_energy_and_motion": "Ti 91%"}, {"frequency_cm-1": 151, "symmetry": "B2g", "kinetic_energy_and_motion": "Ti 100%"}, {"frequency_cm-1": 172, "symmetry": "Ag", "kinetic_energy_and_motion": "Ti 93%"}, {"frequency_cm-1": 187, "symmetry": "B1g", "kinetic_energy_and_motion": "Ti 98%"}, {"frequency_cm-1": 188, "symmetry": "B3g", "kinetic_energy_and_motion": "Ti 98%"}, {"frequency_cm-1": 230, "symmetry": "Ag", "kinetic_energy_and_motion": "Ti 86%"}, {"frequency_cm-1": 238, "symmetry": "Ag", "kinetic_energy_and_motion": "Ti 98%"}, {"frequency_cm-1": 239, "symmetry": "B1g", "kinetic_energy_and_motion": "Ti 68%, Sn 32%"}, {"frequency_cm-1": 242, "symmetry": "B3g", "kinetic_energy_and_motion": "Ti 81%, Sn 19%"}], "optical_modes_by_where_symmetry_allows_them": {"Raman": "4Ag + 4B1g + B2g + 3B3g", "infrared": "2B1u + 3B2u + 3B3u", "neither Raman nor infrared": "Au"}}, "structure": {"cell": {"a": 5.736, "b": 10.629, "c": 4.739}, "sites": [["Ti", "4c", 0, 0.1826, 0.25], ["Ti", "8g", 0.2365, 0.9283, 0.25], ["Sn", "4c", 0, 0.6667, 0.25]], "relaxed_in": "r²SCAN", "starting_structure": "a calculated one from the Materials Project"}, "ground_state": {"method": "r²SCAN", "program": "dft", "energy_above_hull_meV_per_atom": 5, "magnetic_order": "antiferromagnetic"}, "notes_on_the_results": {"notes": ["In r²SCAN the crystal has no gap, so any laser would be in resonance.", "A separate calculation of its harmonic spectrum, by frozen waves, found no imaginary mode at its own wavevectors.", "The remaining notes are on the crystal's structure and ground state.", "The crystal lies 5 meV per atom above another structure of this formula, one built by analogy in space group Pm-3n.", "In its magnetic order, a distortion strains the crystal by up to 0.9% and shifts atoms by up to 0.08 Å, which is averaged out in the structure that is given."]}, "run_times": {"this_property": ["r²SCAN finite-difference Γ-point phonons with their ground state (16 atoms, 320 k-points, spin-polarised): 63 min on 16 vCPUs (AMD EPYC)."]}}